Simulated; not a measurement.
{"formula": "Ba2Si", "space_group": "Pnma", "property": "point defect", "of": {"defect": "Sr on Ba's site", "site": ["Ba", "4c", 0.1464, 0.25, 0.5835]}, "method": {"name": "HSE06 supercell at one k-point, with the atoms held where r²SCAN left them after a search in PBEsol, and corrected for its size", "program": "VASP 6.6.1, with our DFT code for the band gap and the permittivities, and pydefect 0.10.1 for the correction"}, "notes": ["VASP then ran HSE06 on one of the defect's structures and on the perfect cell, with the atoms held. Those are the states that were stable in r²SCAN or might become so, and the hybrid hasn't tested any other charge. The valence-band top is the perfect cell's highest level, moved by r²SCAN's step from its k-point to the true top, and the gap of 0.3 eV is HSE06's by our DFT code.", "An electron that might trap itself beside it wasn't sought. Only the nearest neighbours are listed, so longer bonds may be left out."], "caution": "Some of these results are doubtful; see the notes after them.", "structure": {"cell": {"a": 8.465, "b": 5.411, "c": 10.121}, "sites": [["Ba", "4c", 0.0189, 0.25, 0.1715], ["Ba", "4c", 0.1464, 0.25, 0.5835], ["Si", "4c", 0.2492, 0.25, 0.9003]], "relaxed_in": "r²SCAN", "starting_structure": "a calculated one from the Materials Project"}, "values": {"host_band_gap_eV": 0.3, "stable_charges": [0], "transition_levels": []}, "ground_state": {"method": "r²SCAN", "program": "our DFT code", "energy_above_hull_meV_per_atom": 0, "magnetic_order": "none"}, "notes_on_the_results": {"notes": ["Charges from +4 to −2 were calculated, in a supercell of 48 atoms whose images lie 13.2 Å apart. There, at one mean-value k-point, away from Γ, VASP relaxed 27 defect structures with PBEsol, and then, with r²SCAN, the best at each charge that the defect held. A relaxation stops, often at its first step in the second functional, once it is predicted to gain under 4 meV more in the first or 8 meV in the second, and that gain is counted. One that runs out of steps may have up to 50 meV left. The size correction (after Kumagai and Oba) uses a static permittivity of 26 to 39 by axis, from our DFT code's perturbation theory with r²SCAN. That functional gives this crystal a direct gap of only 0.16 eV, so the permittivity is a rough one, from a coarse k-mesh that avoids the points of high symmetry. Of two sites it is on the one that is lowest at a charge of 0, by 0.14 eV in PBEsol. Its other charges were started only there, and on another site its levels may differ.", "The defect is neutral at every Fermi level, with no level found in the gap. No positive state was found to be stable in the gap. No negative state was found to be stable in the gap.", "Counting from the valence-band top, the study from r²SCAN's energies, in the same gap, has no level in the gap.", "At a charge of 0, it has 4 Si at 3.27 to 3.32 Å and 6 Ba at 3.91 to 4.01 Å, where Ba had 4 Si at 3.32 to 3.40 Å and 6 Ba at 3.93 to 4.04 Å.", "The remaining notes are on the crystal's structure and ground state.", "In r²SCAN, a gap as narrow as this crystal's is often half the real one, or less."], "on_the_method": {"known_error": "This sort of defect wasn't checked systematically, but donors' levels deeper than 0.1 eV were 0.3 eV from measured ones on average, and anion vacancies' 0.5 eV."}}, "run_times": {"this_property": ["Our DFT code, r²SCAN single point, 2 runs (12 atoms): 10 s (24 k-points) and 18 s (90 k-points) on 4 vCPUs (Intel Xeon).", "Our DFT code, HSE06 single point with band energies, 2 runs (12 atoms, 32 k-points): 69 s (bands at 2 k-points) and 92 s (bands at 4 k-points) on 32 vCPUs (Intel Xeon).", "Our DFT code, r²SCAN single point with band energies (12 atoms, 54 k-points, bands at 4 k-points): 15 s on 4 vCPUs (Intel Xeon).", "Our DFT code, r²SCAN DFPT permittivity and Born charges with their ground state (12 atoms, 24 k-points): 3.1 min on 16 vCPUs (Intel Xeon).", "Our DFT code, r²SCAN DFPT Γ-point phonons with their ground state (12 atoms, 24 k-points): 5.2 min on 16 vCPUs (Intel Xeon).", "pydefect, finite-size charge corrections, 27 runs: 2 to 4 s each on 4 vCPUs, summing to 64 s.", "Its runs, timed or not, include those on the perfect crystal, and the semilocal search for the defect's structures."]}}